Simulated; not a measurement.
{"formula": "Sc3Mn3Al7Si5", "space_group": "P6_3/mmc", "property": "magnetic moments under pressure", "method": {"name": "r²SCAN, from cells of slightly less and more volume with the shape and atoms relaxed, at 0 K", "program": "dft", "known_error": "In our tests of r²SCAN on three strongly magnetic metals, the net moment's fall with pressure was within 12% of the measured one in two of them, but three times too small in YFe₂, and in 29 crystals whose d ln m/d ln V was 1 or more, another meta-GGA found no magnetic order in half, and typically differed by a factor of two in the rest."}, "caution": "The crystal's structure or ground state is in some doubt; see the notes after the results.", "structure": {"cell": {"a": 8.278, "c": 8.902}, "sites": [["Sc", "6h", 0.2005, 0.401, 0.25], ["Mn", "6g", 0.5, 0, 0], ["Al", "2b", 0, 0, 0.25], ["Al", "12k", 0.1643, 0.3286, 0.58], ["Si", "4f", "1/3", "2/3", 0.0374], ["Si", "6h", 0.5598, 0.1196, 0.25]], "relaxed_in": "r²SCAN", "starting_structure": "a measured one from the Crystallography Open Database"}, "values": {"log_moment_slope_with_log_volume": 9.71, "hydrostatic_bulk_modulus_GPa": 125}, "ground_state": {"method": "r²SCAN", "program": "dft", "energy_above_hull_meV_per_atom": 9, "magnetic_order": "antiferromagnetic"}, "notes_on_the_results": {"notes": ["With 2% less and more volume (steps of 0.02 in ln V), and the shape and atoms relaxed, in the same magnetic order, the pressure changes by +2.63 and −2.37 GPa, which is a bulk modulus of 125 GPa. Each 1% of volume changes a by 0.31% and c by 0.38%.", "The integral of the spin density's size, which is 0.14 μB per atom, changes by −18.48% when squeezed and by +20.38% when stretched, so d ln m/d ln V is 9.71.", "The remaining notes are on the crystal's structure and ground state.", "DFT often gives a metal weak moments that the real one lacks, so this one's may not be real."]}, "run_times": {"this_property": ["r²SCAN relaxation in a fixed cell, 5 runs (36 atoms, 6×6×6 k-mesh, spin-polarised): from 69 s (2 steps) to 1.9 min (4 steps) on 16 vCPUs (AMD EPYC), summing to 7.8 min."]}}